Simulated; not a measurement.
{"formula": "BaHf2O5", "space_group": "C2/m", "property": "point defect", "of": {"defect": "K on Ba's site", "site": ["Ba", "2a", 0, 0, 0]}, "method": {"name": "HSE06 supercell at one k-point, with the atoms held where r²SCAN left them after a search in PBEsol, and corrected for its size", "program": "VASP 6.6.1, with our DFT code for the band gap and the permittivities, and pydefect 0.10.1 for the correction", "known_error": "Only two deep acceptors' levels were checked, which were 0.06 and 0.13 eV deeper than measured; it binds localised holes less deeply than our study in r²SCAN, by up to 2 eV in the widest gaps."}, "notes": ["Charges from +1 to −1 were calculated, in a supercell of 72 atoms whose images lie 9.8 Å apart. There, at one mean-value k-point, away from Γ, VASP relaxed eleven defect structures with PBEsol, and then, with r²SCAN, the best at each charge that the defect held. A relaxation stops, often at its first step in the second functional, once it is predicted to gain under 4 meV more in the first or 8 meV in the second, and that gain is counted. One that runs out of steps may have up to 50 meV left. The size correction (after Kumagai and Oba) uses a static permittivity of 19 to 35 by axis. Of two sites it is on the one that is lowest at a charge of −1, by 0.08 eV in PBEsol. Its other charges were started only there, and on another site its levels may differ.", "VASP then ran HSE06 on three of the defect's structures and on the perfect cell, with the atoms held. Those are the states that were stable in r²SCAN or might become so, and the hybrid hasn't tested any other charge. The valence-band top is the perfect cell's highest level, moved by r²SCAN's step from its k-point to the true top, and the gap of 5.1 eV is HSE06's by our DFT code. These values leave out spin–orbit coupling, which hardly changes the ground state's gap.", "This K has no valence electron left to give once the defect's charge is −1, so at +1 the further holes are on the host's atoms. Only the nearest neighbours are listed, so longer bonds may be left out.", "The remaining notes are on the crystal's structure and ground state.", "The gap in r²SCAN is typically 20 to 30% too narrow, by our tests."], "caution": "Some of these results are doubtful; see the notes after them.", "structure": {"cell": {"a": 18.239, "b": 4.098, "c": 9.808, "beta": 102.3}, "sites": [["Ba", "2a", 0, 0, 0], ["Ba", "4i", 0.1484, 0, 0.4995], ["Hf", "4i", 0.2919, 0, 0.1292], ["Hf", "4i", 0.3421, 0, 0.8177], ["Hf", "4i", 0.462, 0, 0.2918], ["O", "2d", 0, 0.5, 0.5], ["O", "4i", 0.0379, 0, 0.7226], ["O", "4i", 0.1765, 0, 0.1612], ["O", "4i", 0.2371, 0, 0.8993], ["O", "4i", 0.297, 0, 0.6213], ["O", "4i", 0.3501, 0, 0.3193], ["O", "4i", 0.3872, 0, 0.0605], ["O", "4i", 0.4489, 0, 0.8077]], "relaxed_in": "r²SCAN", "starting_structure": "a guess, made by putting other elements into another crystal's structure, and relaxing or resizing it with learned potentials"}, "values": {"host_band_gap_eV": 5.11, "stable_charges": [1, 0, -1], "further_charges_may_be_stable": true, "transition_levels": [{"charges": "+1/0", "above_valence_band_eV": 0.5, "below_conduction_band_eV": 4.61}, {"charges": "0/-1", "above_valence_band_eV": 0.69, "below_conduction_band_eV": 4.42}]}, "ground_state": {"method": "r²SCAN", "program": "our DFT code", "energy_above_hull_meV_per_atom": 93, "magnetic_order": "none"}, "notes_on_the_results": {"notes": ["As the Fermi level rises through the gap, the defect's charge goes from +1 to 0, then −1. (+1/0) lies 0.50 eV above the valence-band top and 4.61 eV below the conduction-band bottom. (0/−1) lies 0.69 eV above the valence-band top and 4.42 eV below the conduction-band bottom.", "Counting from the valence-band top, the study from r²SCAN's energies, in the same gap, has (0/−1) at 1.01 eV. That study's energy at a charge of 0 isn't plain r²SCAN's, whose self-interaction tends to spread a carrier. The trapped hole's energy is taken from its orbital, as calculated in the same structure without that carrier.", "At a charge of −1, it has 12 O at 2.88 to 3.30 Å, where Ba had 12 O at 2.81 to 3.27 Å. At a charge of 0, with one unpaired electron and 73% of the atoms' spin on one O, it has 12 O at 2.85 to 3.33 Å, where Ba had 12 O at 2.81 to 3.27 Å. At a charge of +1, it has 11 O at 2.72 to 3.32 Å, where Ba had 12 O at 2.81 to 3.27 Å (of which 1 O is now 3.32 Å away), and one O atom has moved 1.3 Å off its site, and two O have formed a bond of 1.53 Å.", "At a charge of +1, HSE06 leaves a force of 1.1 eV/Å, net of any in the perfect cell, on an atom, so that state might gain up to some tenths of an eV by relaxing. With self-interaction taken out, the study in r²SCAN traps a hole 1.01 eV from the valence-band top, at a charge of 0. Methods can differ by half an eV or more on such a carrier, even on one structure.", "No starting structure put a second hole into the first one's distortion, so a state with two may lie lower than any here, which would deepen its level or add one.", "The charge 0 is stable by only 0.09 eV, which is within this method's error, so it may not be stable at all. In the study in r²SCAN, the last hole at a charge of +1 is bound hardly more deeply, if at all, than one that traps itself in the perfect crystal, which gains 0.78 eV with its self-interaction avoided. So it may belong or pass to the host, and that charge may not be stable. HSE06 often makes so wide a gap too narrow, by a few tenths of an eV or, in the widest, by over 2 eV, so levels may lie further from one edge or both than is given, and one just inside the true gap may be missed."]}, "run_times": {"this_property": ["Our DFT code, r²SCAN single point (24 atoms, 24 k-points): 13 s on 4 vCPUs (AMD EPYC).", "Our DFT code, HSE06 single point with band energies (24 atoms, 25 k-points, bands at 2 k-points): 3.7 min on 16 vCPUs (Intel Xeon).", "Our DFT code, r²SCAN single point with band energies (24 atoms, 60 k-points, bands at 4 k-points): 11 s on 16 vCPUs (AMD EPYC).", "Our DFT code, r²SCAN DFPT Γ-point phonons, permittivity and Born charges with their ground state (24 atoms, 24 k-points, further k-points of its own for the field's response): 95 s on 16 vCPUs (AMD EPYC).", "pydefect, finite-size charge corrections, 21 runs: 2 to 4 s each on 4 vCPUs (AMD EPYC), summing to 63 s.", "Its runs, timed or not, include those on the perfect crystal, and the semilocal search for the defect's structures."]}}